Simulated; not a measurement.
{"formula": "YTaO4", "space_group": "P2/c", "property": "the band gap in LAK, TASK, mTASK or HLE17, semilocal stand-ins for a hybrid", "method": {"name": "a meta-GGA made for gaps, starting from the crystal as relaxed in r²SCAN", "program": "VASP 6.6.1", "settings": {"functional": "HLE17"}, "run_in": "HLE17", "in_general": "Each meta-GGA is self-consistent on the ground state's structure and magnetic order, without spin–orbit coupling. Against measured gaps, our mean signed errors for s–p semiconductors and for insulators over 4.5 eV were: TASK +0.1 and −0.5 eV, mTASK +0.4 and +0.5, LAK −0.2 and −2.4, HLE17 −0.3 and −1.7, and r²SCAN −0.6 and −2.5. All were low for oxides with empty d shells, and TASK averaged −0.7 in oxides and fluorides. VASP gives the levels, and our own scripts find the band edges. Any check in GPAW calls Libxc through a wrapper of our own for LAK and HLE17, and makes some of its PAW files afresh.", "caveats": ["HLE17's authors scaled its exchange and correlation empirically, partly to match semiconductors' measured band gaps, and this crystal may have been among those used."]}, "structure": {"cell": {"a": 5.115, "b": 5.459, "c": 5.305, "beta": 96.46}, "sites": [["Y", "2e", 0, 0.234, 0.25], ["Ta", "2f", 0.5, 0.6947, 0.25], ["O", "4g", 0.2512, 0.0841, 0.5994], ["O", "4g", 0.2683, 0.4367, 0.9925]], "relaxed_in": "r²SCAN", "starting_structure": "a measured one from the Crystallography Open Database"}, "values": {"band_gap_in_HLE17_in_eV": 4.21, "excess_of_the_least_direct_gap_over_the_band_gap_in_HLE17_in_eV": 0.25}, "notes_on_the_results": {"notes": ["Band gap in HLE17, by VASP, on the structure that r²SCAN gave: 4.21 eV, indirect, from Γ to a point near k = (0.36, 0.5, 0.32). The least direct gap is 4.46 eV, at Γ. Here k is in the reciprocal axes of the conventional cell.", "Band gap in r²SCAN itself, by our DFT code in the ground state: 4.59 eV, indirect, from Γ to a point near k = (0.34, 0.5, 0.36)."]}, "run_times": {"this_calculation": ["VASP, HLE17 ground state and band-edge search (12 atoms, 72 k-points): 5.1 min on 16 vCPUs (AMD EPYC)."]}}